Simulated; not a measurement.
{"formula": "Sr2ZnF6", "space_group": "Cmce", "property": "surface energy and band edges", "of": {"face": "(0 1 1)", "terminations": ["half a plane of Sr, with 3 F at 0.70 Å, half a plane of Sr at 0.99 Å, ZnF4 (out of Zn2F6) at 1.84 Å and 2 Sr at 2.70 Å beneath it as cut", "ZnF2 (out of Zn2F6), with half a plane of Sr at 0.87 Å, 3 F at 1.57 Å, half a plane of Sr at 1.86 Å and Zn2F6 at 2.71 Å beneath it as cut"]}, "method": {"name": "r²SCAN on a slab, with HSE06 for the band edges that are marked so", "program": "dft", "known_error": "In our tests on ten faces, ionisation energies were on average 0.4 eV off in HSE06 and 0.8 in r²SCAN, and up to 1.1 and 1.7 too low (MgO), and seven faces' affinities 0.3 and 0.4 eV off on average, and up to 0.9 and 1.2; the surface energy is untested."}, "notes": ["The band edges are the crystal's own, and leave out the face's states in the gap, which either side may hold.", "The cut isn't flat, but goes round some atoms.", "The cut breaks 19.4 Sr–F (2.41 to 2.88 Å) and 4.3 Zn–F (2.09 Å) bonds per nm², for the two new faces together.", "The slab's two sides differ, so its energy and stress are their means, and any pair of numbers is in the order of the terminations.", "The slab is bare and stoichiometric. A learned potential (PET-OMat) chose its cut and starting positions, from which r²SCAN relaxed it, with its middle held. A reconstruction may have been missed.", "The remaining notes are on the crystal's structure and ground state.", "The gap of a halide in r²SCAN is typically 25 to 35% too narrow, by our tests."], "caution": "Some of these results are doubtful; see the notes after them.", "structure": {"cell": {"a": 5.466, "b": 15.97, "c": 5.764}, "sites": [["Sr", "8f", 0, 0.1586, 0.4989], ["Zn", "4a", 0, 0, 0], ["F", "8e", 0.25, 0.0414, 0.25], ["F", "8e", 0.25, 0.2428, 0.25], ["F", "8f", 0, 0.1147, 0.8986]], "relaxed_in": "r²SCAN", "starting_structure": "a calculated one from the Alexandria database", "slab": {"atoms": 108, "thickness_A": 16.3, "surface_cell": {"a": 5.47, "b": 16.98, "gamma": 90.0}}}, "values": {"mean_surface_energy_J_per_m2": null, "ionisation_energy_eV": [5.39, 6.68], "electron_affinity_eV": [-0.16, 1.13], "ionisation_energy_hse06_eV": [6.71, 7.99], "electron_affinity_hse06_eV": [-0.55, 0.74], "filled_surface_states_above_valence_top_eV": 0.36, "empty_surface_states_below_conduction_bottom_eV": 0.87, "mean_tensile_surface_stress_averaged_over_directions_N_per_m": 0.3, "outer_atoms_move_out_from_slab_middle_A": [{"Sr": -0.45}, {"F": {"least": 0.0, "greatest": 0.46}, "Zn": -0.25}]}, "ground_state": {"method": "r²SCAN", "program": "dft", "energy_above_hull_meV_per_atom": 31, "magnetic_order": "none"}, "notes_on_the_results": {"notes": ["Relaxed in a learned potential, the crystal would itself distort in this face's cell. That may have lowered the surface energy by up to 0.13 J/m², so it isn't given as a value. The slab's free planes may have distorted too, so its other values are less sure.", "The lowest of the face's empty states lies only 0.71 eV under the lower of the two vacuum levels. If it's on that side, it may reach well outside the face."]}, "run_times": {"this_property": ["The learned potential PET-OMat, first guess at the structure, which DFT may not use (18 atoms): 12 s on 4 vCPUs (AMD EPYC).", "The learned potential PET-OMat, screening and relaxations of candidate slabs, 4 runs (at most 128 atoms): from 2.8 min (1 face) to 13 min (13 faces) on 16 vCPUs, summing to 22 min.", "r²SCAN single point, 13 runs: from 18 s (72 atoms, 3 k-points, cell with vacuum) to 6.4 min (108 atoms, 40 k-points, cell with vacuum) on 16 vCPUs (AMD EPYC), summing to 18 min.", "r²SCAN single point, 5 runs: from 13 s (18 atoms, 4×4×4 k-mesh) to 45 s (36 atoms, 16 k-points, cell with vacuum) on 4 vCPUs (AMD EPYC), summing to 2.0 min.", "r²SCAN relaxation in a fixed cell, 6 runs (cell with vacuum): from 14 s (36 atoms, 9 k-points, 6 steps) to 2.5 min (126 atoms, 4 k-points, 8 steps) on 16 vCPUs, summing to 7.0 min.", "r²SCAN single point with band energies, 3 runs (cell with vacuum): from 78 s (54 atoms, 16 k-points, bands at 28 k-points) to 3.6 min (126 atoms, 6 k-points, bands at 17 k-points) on 16 vCPUs, summing to 8.2 min.", "r²SCAN single point with band energies (18 atoms, 36 k-points, bands at 1 k-point): 10 s on 4 vCPUs (AMD EPYC).", "HSE06 single point with band energies (18 atoms, 36 k-points, bands at 1 k-point): 16 s on 16 vCPUs (AMD EPYC).", "HSE06 single point with band energies (18 atoms, 36 k-points, bands at 1 k-point): 27 s on 16 vCPUs (AMD EPYC).", "HSE06 single point, 3 runs (cell with vacuum): from 45 s (36 atoms, 9 k-points) to 77 s (72 atoms, 3 k-points) on 16 vCPUs (AMD EPYC), summing to 3.2 min.", "Together these used 16 vCPU-hours.", "These runs were for 4 cuts of its faces together."]}}